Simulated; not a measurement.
{"formula": "Cs2Ag2SnTe4", "space_group": "Fmm2", "property": "relaxed structure and formation energy", "method": {"name": "r²SCAN+rVV10", "program": "dft"}, "notes": ["A learned potential took the relaxation's first steps, and DFT finished it. No distortion of lower symmetry was looked for, except any that an order of spins or orbitals brings, so the crystal may be unstable against one.", "The values with spin–orbit coupling rest on a further run, with no atom moved. All the others leave it out.", "The hull is built from a list of measured and predicted phases of these elements, in the same method. Most of those were relaxed by a learned potential and then loosely by DFT, which in a few left the potential's cell as it was.", "In our tests the cohesive energies of 22 transition metals missed by 0.4 eV per atom on average, and a compound carries its elements' errors in proportion.", "A label such as Te1 counts that element's sites, in the structure's order.", "The formation energy is relative to bcc Cs, fcc Ag, grey Sn and trigonal Te.", "r²SCAN+rVV10 puts Cu's and Ag's filled d levels too high, so such a compound's gap is typically 0.6 to 1.1 eV too narrow, and can close."], "structure": {"cell": {"a": 12.616, "b": 13.203, "c": 7.674}, "sites": [["Cs", "8b", 0.25, 0.25, 0], ["Ag", "8d", 0.1144, 0, 0.0877], ["Sn", "4a", 0, 0, 0.5166], ["Te", "8c", 0, 0.1588, 0.2741], ["Te", "8d", 0.1741, 0, 0.7381]], "relaxed_in": "r²SCAN+rVV10", "before_relaxation": {"source": "a calculated one, made by putting other elements into a structure from the Materials Project or the Crystallography Open Database and relaxing it with the learned potential PET-OMat", "space_group": "Fmm2", "cell": {"a": 12.683, "b": 13.897, "c": 7.868}, "sites": [["Cs", "8b", 0.25, 0.25, 0], ["Ag", "8d", 0.1154, 0, 0.0797], ["Sn", "4a", 0, 0, 0.5141], ["Te", "8c", 0, 0.1499, 0.2695], ["Te", "8d", 0.1751, 0, 0.7345]]}}, "values": {"formation_energy_eV_per_atom": -0.634, "energy_above_hull_meV_per_atom": 0, "cohesive_energy_eV_per_atom": 3.01, "band_gap_eV": 0.77, "gap_is_direct": true, "least_direct_gap_eV": 0.77, "density_g_per_cm3": 5.77, "volume_Å3_per_atom": 35.51, "magnetic_order": "none", "formation_energy_with_spin_orbit_eV_per_atom": -0.63, "band_gap_with_spin_orbit_eV": 0.7, "least_direct_gap_with_spin_orbit_eV": 0.79, "dimensions_of_bonding": 3, "is_polar": true, "nearest_neighbours_Å": {"Sn–Te": 2.78, "Ag–Te": 2.79, "Cs–Ag": 3.78}, "neighbours": {"Cs": "2 Ag at 3.78 Å, 8 Te (2 at 3.80, 2 at 3.89 and 4 at 3.98 Å) and 2 Cs at 3.84 Å", "Ag": "4 Te (1 at 2.79, 1 at 2.91 and 2 at 2.92 Å), 1 Ag at 2.89 Å, 1 Sn at 3.59 Å and 2 Cs at 3.78 Å", "Sn": "4 Te (2 at 2.78 and 2 at 2.80 Å) [SnTe₄ tetrahedron, angles 97 to 114°]", "Te1": "1 Sn at 2.80 Å, 2 Ag at 2.92 Å and 4 Cs (2 at 3.80 and 2 at 3.98 Å)", "Te2": "1 Sn at 2.78 Å, 2 Ag at 2.79 and 2.91 Å and 4 Cs (2 at 3.89 and 2 at 3.98 Å)"}, "lowest_mixture_of_other_formulas": [{"formula": "CsAg3Te2", "space_group": "C2/m", "share_of_atoms": 0.444, "formation_energy_eV_per_atom": -0.478, "structure_is_from": "the Materials Project"}, {"formula": "Cs2SnTe4", "space_group": "Pnma", "share_of_atoms": 0.363, "formation_energy_eV_per_atom": -0.778, "structure_is_from": "the Materials Project"}, {"formula": "Cs3SnTe3", "space_group": "C2/c", "share_of_atoms": 0.104, "formation_energy_eV_per_atom": -1.072, "structure_is_from": "the Materials Project"}, {"formula": "SnTe", "space_group": "Fm-3m", "share_of_atoms": 0.089, "formation_energy_eV_per_atom": -0.283, "structure_is_from": "the Materials Project"}], "energy_above_that_mixture_meV_per_atom": -3}, "notes_on_the_results": {"notes": ["Through its 4 Te, Ag shares edges with 1 Ag and 1 Sn, and corners with 2 Ag (Ag–Te–Ag 129°) and 2 Sn. Through its 4 Te, Sn shares edges with 2 Ag, and corners with 4 Ag. That count leaves out Cs.", "Another structure of this formula, one from our own calculations in space group Ibam, lies 5 meV per atom below the crystal, which counts as a tie, and its volume is about 2% larger.", "No moments survive from a start with parallel spins.", "The band gap is direct, at the zone-boundary point k = (1, 1, 0). Here k is in the reciprocal axes of the conventional cell."], "on_the_method": {"known_error": "On compounds with a large volume per atom in our tests, it missed measured formation enthalpies by 0.06 eV per atom and volumes by 1.7% on average. Its competing phases and elements may have used any of our builds. Put on one zero, their energies agreed within 0.13 meV per atom in nine of ten, but about one magnetic run in fifty ended in another state."}}, "run_times": {"relaxation_and_ground_state": ["The learned potential PET-MAD, first guess at the structure, which DFT may not use (9 atoms): 13 s on 4 vCPUs (Intel Xeon).", "r²SCAN+rVV10 single point, 2 runs (9 atoms): 15 s (45 k-points) and 19 s (3×3×3 k-mesh, spin-polarised) on 4 vCPUs.", "r²SCAN+rVV10 relaxation, 2 runs (9 atoms): 16 s (3×3×3 k-mesh, 7 steps) and 42 s (5×5×5 k-mesh, 5 steps) on 4 vCPUs.", "r²SCAN+rVV10 single point with band energies, 2 runs (9 atoms, 72 k-points): 19 s (bands at 4 k-points) and 47 s (bands at 72 k-points) on 4 vCPUs (Intel Xeon).", "r²SCAN+rVV10+SOC single point with band energies (9 atoms, 45 k-points, bands at 9 k-points): 52 s on 4 vCPUs (AMD EPYC).", "Together these used 15 vCPU-minutes."]}}